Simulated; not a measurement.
{"material": "amorphous Ga₀.₆Ta₀.₄O₁.₆₃N₀.₁₈ on 4H-SiC", "family": "amorphous insulators on GaN and silicon carbide", "design": {"channel": "4H-SiC", "host": "Ga", "guest": "Ta", "share": 0.4, "nitrogen": 0.1}, "what": "one periodic stack of amorphous Ga₀.₆Ta₀.₄O₁.₆₃N₀.₁₈ and 4H-SiC(0001), with two interfaces", "formula": "Ga23Ta15C120H24N8O72Si120", "method": "Quenched from the melt with the learned potential PET-MAD, and partly relaxed in r²SCAN with the channel's inner planes held. The barriers use this stack's line-up, HSE06 edges for the channel, and dielectric-dependent PBE0 edges for the vibrating glass. The channel is two mirrored halves, whose backs are capped with hydrogen and face each other across a gap.", "check_against_measurements": {"summary": "Barriers for holes were compared with 18 photoemission values from three groups, mostly of simple oxides on GaN. A change of insulator within one group's values was 0.63 eV off, against 1.03 eV for predicting no change, but among the metal oxides alone it was hardly better than predicting no change. Barriers for electrons failed the same check (1.6 eV off, no better than no change), and oxynitrides, the interface's own dipole and the other properties are unchecked.", "properties": {"barrier for holes": {"bar": "missed, with an error in a change of 0.63 eV, where 0.5 was allowed and predicting no change gives 1.03", "least_change_taken_as_resolved": "0.65 eV"}}, "failed": {"barrier for electrons": "an error in a change of 1.63 eV, against a bar of 0.50 and 1.60 for predicting no change"}}, "known_limit": "Against 12 measured cases on GaN and SiC, ten of this method's conduction edges were within about 0.8 eV, as often high as low. MgO's was about 3 eV too low, and that of an oxide of Al and Ti 1.5 eV too high. So a change in the barrier for electrons between insulators was no better than predicting none.", "caveats": ["By our own rule, a cell is partly crystallised if its cations' strongest Bragg peak is over half a perfect crystal's. Glassy ones have 0.15 to 0.4 of it, and some lie between.", "The hybrid's gaps of these glasses can miss those of real films by about 2 eV either way. Silica's is 9.9 eV against a measured 8.9 (Afanas'ev and Stesmans, 2000), and MgO's barriers on GaN are 2.3 eV for holes and 0.1 for electrons, against a measured 1.2 and 2.8 (Supardan and colleagues, 2019)."], "quench_ps": 14.7, "partly_crystallised": false, "strongest_bragg_peak_of_the_cations": 0.2, "barriers_ev": {"electrons": 0.449, "holes": 1.664}, "r2scan_gap_at_one_k_point_ev": 2.489, "largest_force_left_ev_angstrom": 0.346, "structure_from_learned_potential": {"lattice_angstrom": [[9.228, 5.328, 0.0], [-9.228, 5.328, 0.0], [0.0, 0.0, 45.432]], "sites_fractional": [["Si", 0.9981, 0.5025, 0.6028], ["Si", 0.1638, 0.8349, 0.6038], ["Si", 0.999, 0.0037, 0.6025], ["Si", 0.1659, 0.3372, 0.6019], ["Si", 0.3321, 0.6677, 0.6025], ["Si", 0.3342, 0.1677, 0.603], ["Si", 0.5026, 0.5026, 0.6049], ["Si", 0.667, 0.8381, 0.6052], ["Si", 0.4959, 0.9992, 0.6048], ["Si", 0.6639, 0.3349, 0.6026], ["Si", 0.8315, 0.6727, 0.6042], ["Si", 0.8331, 0.1706, 0.6042], ["C", 0.1657, 0.6683, 0.5894], ["C", 0.3322, 0.0003, 0.5894], ["C", 0.1671, 0.1695, 0.5897], ["C", 0.3349, 0.5021, 0.5898], ["C", 0.499, 0.8353, 0.5902], ["C", 0.4988, 0.3355, 0.5891], ["C", 0.6661, 0.6704, 0.5903], ["C", 0.8328, 0.0035, 0.5896], ["C", 0.6642, 0.1662, 0.5902], ["C", 0.8316, 0.5043, 0.5899], ["C", 0.9983, 0.8359, 0.5898], ["C", 0.9988, 0.3358, 0.5891], ["Si", 0.1666, 0.667, 0.5479], ["Si", 0.3336, 0.9999, 0.548], ["Si", 0.1668, 0.167, 0.5478], ["Si", 0.334, 0.5005, 0.5479], ["Si", 0.5001, 0.8341, 0.5483], ["Si", 0.4998, 0.3338, 0.5478], ["Si", 0.6666, 0.6674, 0.5484], ["Si", 0.8329, 0.0004, 0.5481], ["Si", 0.6658, 0.1659, 0.5482], ["Si", 0.8328, 0.501, 0.548], ["Si", 0.9994, 0.8335, 0.548], ["Si", 0.9994, 0.3335, 0.5477], ["C", 0.1667, 0.5, 0.534], ["C", 0.3333, 0.8333, 0.534], ["C", 0.1667, 1.0, 0.534], ["C", 0.3333, 0.3333, 0.534], ["C", 0.5, 0.6667, 0.534], ["C", 0.5, 0.1667, 0.534], ["C", 0.6667, 0.5, 0.534], ["C", 0.8333, 0.8333, 0.534], ["C", 0.6667, 1.0, 0.534], ["C", 0.8333, 0.3333, 0.534], ["C", 0.0, 0.6667, 0.534], ["C", 0.0, 0.1667, 0.534], ["Si", 0.1667, 0.5, 0.4924], ["Si", 0.3333, 0.8333, 0.4924], ["Si", 0.1667, 1.0, 0.4924], ["Si", 0.3333, 0.3333, 0.4924], ["Si", 0.5, 0.6667, 0.4924], ["Si", 0.5, 0.1667, 0.4924], ["Si", 0.6667, 0.5, 0.4924], ["Si", 0.8333, 0.8333, 0.4924], ["Si", 0.6667, 1.0, 0.4924], ["Si", 0.8333, 0.3333, 0.4924], ["Si", 0.0, 0.6667, 0.4924], ["Si", 0.0, 0.1667, 0.4924], ["C", 0.1667, 0.6667, 0.4785], ["C", 0.3333, 0.0, 0.4785], ["C", 0.1667, 0.1667, 0.4785], ["C", 0.3333, 0.5, 0.4785], ["C", 0.5, 0.8333, 0.4785], ["C", 0.5, 0.3333, 0.4785], ["C", 0.6667, 0.6667, 0.4785], ["C", 0.8333, 0.0, 0.4785], ["C", 0.6667, 0.1667, 0.4785], ["C", 0.8333, 0.5, 0.4785], ["C", 0.0, 0.8333, 0.4785], ["C", 0.0, 0.3333, 0.4785], ["Si", 0.1667, 0.6667, 0.4369], ["Si", 0.3333, 0.0, 0.4369], ["Si", 0.1667, 0.1667, 0.4369], ["Si", 0.3333, 0.5, 0.4369], ["Si", 0.5, 0.8333, 0.4369], ["Si", 0.5, 0.3333, 0.4369], ["Si", 0.6667, 0.6667, 0.4369], ["Si", 0.8333, 0.0, 0.4369], ["Si", 0.6667, 0.1667, 0.4369], ["Si", 0.8333, 0.5, 0.4369], ["Si", 0.0, 0.8333, 0.4369], ["Si", 0.0, 0.3333, 0.4369], ["C", 1.0, 0.5, 0.4232], ["C", 0.1667, 0.8333, 0.4232], ["C", 0.0, 0.0, 0.4232], ["C", 0.1667, 0.3333, 0.4232], ["C", 0.3333, 0.6667, 0.4232], ["C", 0.3333, 0.1667, 0.4232], ["C", 0.5, 0.5, 0.4232], ["C", 0.6667, 0.8333, 0.4232], ["C", 0.5, 1.0, 0.4232], ["C", 0.6667, 0.3333, 0.4232], ["C", 0.8333, 0.6667, 0.4232], ["C", 0.8333, 0.1667, 0.4232], ["Si", 1.0, 0.5, 0.3815], ["Si", 0.1667, 0.8333, 0.3815], ["Si", 0.0, 0.0, 0.3815], ["Si", 0.1667, 0.3333, 0.3815], ["Si", 0.3333, 0.6667, 0.3815], ["Si", 0.3333, 0.1667, 0.3815], ["Si", 0.5, 0.5, 0.3815], ["Si", 0.6667, 0.8333, 0.3815], ["Si", 0.5, 1.0, 0.3815], ["Si", 0.6667, 0.3333, 0.3815], ["Si", 0.8333, 0.6667, 0.3815], ["Si", 0.8333, 0.1667, 0.3815], ["C", 0.1667, 0.6667, 0.3676], ["C", 0.3333, 0.0, 0.3676], ["C", 0.1667, 0.1667, 0.3676], ["C", 0.3333, 0.5, 0.3676], ["C", 0.5, 0.8333, 0.3676], ["C", 0.5, 0.3333, 0.3676], ["C", 0.6667, 0.6667, 0.3676], ["C", 0.8333, 0.0, 0.3676], ["C", 0.6667, 0.1667, 0.3676], ["C", 0.8333, 0.5, 0.3676], ["C", 0.0, 0.8333, 0.3676], ["C", 0.0, 0.3333, 0.3676], ["H", 0.1667, 0.6667, 0.3441], ["H", 0.3333, 0.0, 0.3441], ["H", 0.1667, 0.1667, 0.3441], ["H", 0.3333, 0.5, 0.3441], ["H", 0.5, 0.8333, 0.3441], ["H", 0.5, 0.3333, 0.3441], ["H", 0.6667, 0.6667, 0.3441], ["H", 0.8333, 0.0, 0.3441], ["H", 0.6667, 0.1667, 0.3441], ["H", 0.8333, 0.5, 0.3441], ["H", 0.0, 0.8333, 0.3441], ["H", 0.0, 0.3333, 0.3441], ["Si", 0.9991, 0.496, 0.9974], ["Si", 0.1706, 0.8333, 0.0001], ["Si", 0.0032, 0.0018, 0.0005], ["Si", 0.1672, 0.3341, 0.0011], ["Si", 0.3339, 0.6662, 0.9995], ["Si", 0.3347, 0.1701, 0.9998], ["Si", 0.5042, 0.5026, 0.0019], ["Si", 0.6692, 0.8371, 0.0009], ["Si", 0.4984, 0.9972, 0.9992], ["Si", 0.6696, 0.336, 0.9991], ["Si", 0.8354, 0.6685, 0.0014], ["Si", 0.8334, 0.1662, 1.0], ["C", 0.1653, 0.6639, 0.0129], ["C", 0.3346, 0.0015, 0.0132], ["C", 0.1683, 0.1686, 0.0143], ["C", 0.3351, 0.501, 0.0139], ["C", 0.4995, 0.8326, 0.014], ["C", 0.5032, 0.3343, 0.014], ["C", 0.6696, 0.6701, 0.0146], ["C", 0.8364, 0.0022, 0.0143], ["C", 0.6654, 0.1667, 0.0129], ["C", 0.8361, 0.5004, 0.0133], ["C", 0.0036, 0.8343, 0.014], ["C", 0.9999, 0.3335, 0.0136], ["Si", 0.1658, 0.6657, 0.0549], ["Si", 0.3337, 0.0003, 0.0551], ["Si", 0.1668, 0.167, 0.0556], ["Si", 0.3336, 0.5004, 0.0555], ["Si", 0.4996, 0.8331, 0.0554], ["Si", 0.5008, 0.3332, 0.0554], ["Si", 0.6672, 0.6675, 0.0558], ["Si", 0.834, 0.0007, 0.0555], ["Si", 0.666, 0.1667, 0.0549], ["Si", 0.8342, 0.4998, 0.0551], ["Si", 0.0008, 0.8335, 0.0555], ["Si", 0.9997, 0.3335, 0.0552], ["C", 0.1667, 0.5, 0.0692], ["C", 0.3333, 0.8333, 0.0692], ["C", 0.1667, 1.0, 0.0692], ["C", 0.3333, 0.3333, 0.0692], ["C", 0.5, 0.6667, 0.0692], ["C", 0.5, 0.1667, 0.0692], ["C", 0.6667, 0.5, 0.0692], ["C", 0.8333, 0.8333, 0.0692], ["C", 0.6667, 1.0, 0.0692], ["C", 0.8333, 0.3333, 0.0692], ["C", 0.0, 0.6667, 0.0692], ["C", 0.0, 0.1667, 0.0692], ["Si", 0.1667, 0.5, 0.1108], ["Si", 0.3333, 0.8333, 0.1108], ["Si", 0.1667, 1.0, 0.1108], ["Si", 0.3333, 0.3333, 0.1108], ["Si", 0.5, 0.6667, 0.1108], ["Si", 0.5, 0.1667, 0.1108], ["Si", 0.6667, 0.5, 0.1108], ["Si", 0.8333, 0.8333, 0.1108], ["Si", 0.6667, 1.0, 0.1108], ["Si", 0.8333, 0.3333, 0.1108], ["Si", 0.0, 0.6667, 0.1108], ["Si", 0.0, 0.1667, 0.1108], ["C", 0.1667, 0.6667, 0.1247], ["C", 0.3333, 0.0, 0.1247], ["C", 0.1667, 0.1667, 0.1247], ["C", 0.3333, 0.5, 0.1247], ["C", 0.5, 0.8333, 0.1247], ["C", 0.5, 0.3333, 0.1247], ["C", 0.6667, 0.6667, 0.1247], ["C", 0.8333, 0.0, 0.1247], ["C", 0.6667, 0.1667, 0.1247], ["C", 0.8333, 0.5, 0.1247], ["C", 0.0, 0.8333, 0.1247], ["C", 0.0, 0.3333, 0.1247], ["Si", 0.1667, 0.6667, 0.1663], ["Si", 0.3333, 0.0, 0.1663], ["Si", 0.1667, 0.1667, 0.1663], ["Si", 0.3333, 0.5, 0.1663], ["Si", 0.5, 0.8333, 0.1663], ["Si", 0.5, 0.3333, 0.1663], ["Si", 0.6667, 0.6667, 0.1663], ["Si", 0.8333, 0.0, 0.1663], ["Si", 0.6667, 0.1667, 0.1663], ["Si", 0.8333, 0.5, 0.1663], ["Si", 0.0, 0.8333, 0.1663], ["Si", 0.0, 0.3333, 0.1663], ["C", 1.0, 0.5, 0.18], ["C", 0.1667, 0.8333, 0.18], ["C", 0.0, 0.0, 0.18], ["C", 0.1667, 0.3333, 0.18], ["C", 0.3333, 0.6667, 0.18], ["C", 0.3333, 0.1667, 0.18], ["C", 0.5, 0.5, 0.18], ["C", 0.6667, 0.8333, 0.18], ["C", 0.5, 1.0, 0.18], ["C", 0.6667, 0.3333, 0.18], ["C", 0.8333, 0.6667, 0.18], ["C", 0.8333, 0.1667, 0.18], ["Si", 1.0, 0.5, 0.2217], ["Si", 0.1667, 0.8333, 0.2217], ["Si", 0.0, 0.0, 0.2217], ["Si", 0.1667, 0.3333, 0.2217], ["Si", 0.3333, 0.6667, 0.2217], ["Si", 0.3333, 0.1667, 0.2217], ["Si", 0.5, 0.5, 0.2217], ["Si", 0.6667, 0.8333, 0.2217], ["Si", 0.5, 1.0, 0.2217], ["Si", 0.6667, 0.3333, 0.2217], ["Si", 0.8333, 0.6667, 0.2217], ["Si", 0.8333, 0.1667, 0.2217], ["C", 0.1667, 0.6667, 0.2356], ["C", 0.3333, 0.0, 0.2356], ["C", 0.1667, 0.1667, 0.2356], ["C", 0.3333, 0.5, 0.2356], ["C", 0.5, 0.8333, 0.2356], ["C", 0.5, 0.3333, 0.2356], ["C", 0.6667, 0.6667, 0.2356], ["C", 0.8333, 0.0, 0.2356], ["C", 0.6667, 0.1667, 0.2356], ["C", 0.8333, 0.5, 0.2356], ["C", 0.0, 0.8333, 0.2356], ["C", 0.0, 0.3333, 0.2356], ["H", 0.1667, 0.6667, 0.2591], ["H", 0.3333, 0.0, 0.2591], ["H", 0.1667, 0.1667, 0.2591], ["H", 0.3333, 0.5, 0.2591], ["H", 0.5, 0.8333, 0.2591], ["H", 0.5, 0.3333, 0.2591], ["H", 0.6667, 0.6667, 0.2591], ["H", 0.8333, 0.0, 0.2591], ["H", 0.6667, 0.1667, 0.2591], ["H", 0.8333, 0.5, 0.2591], ["H", 0.0, 0.8333, 0.2591], ["H", 0.0, 0.3333, 0.2591], ["O", 0.1712, 0.3397, 0.9647], ["Ga", 0.0059, 0.8374, 0.9486], ["O", 0.0291, 0.6334, 0.742], ["O", 0.793, 0.5091, 0.6844], ["N", 0.5019, 0.5052, 0.6427], ["O", 0.8305, 0.8591, 0.8665], ["O", 0.2874, 0.1622, 0.8034], ["O", 0.6767, 0.8574, 0.9653], ["O", 0.7973, 0.1011, 0.804], ["O", 0.8345, 0.5884, 0.8567], ["O", 0.3912, 0.997, 0.8319], ["O", 0.7209, 0.7651, 0.8138], ["Ta", 0.5487, 0.6012, 0.8247], ["Ga", 0.1876, 0.4986, 0.9367], ["Ta", 0.3371, 0.8367, 0.9306], ["N", 0.6565, 0.2537, 0.8199], ["O", 0.6838, 0.1653, 0.9209], ["O", 0.5031, 0.3617, 0.9141], ["Ga", 0.6745, 0.0026, 0.6625], ["Ga", 0.078, 0.3019, 0.8342], ["O", 0.1787, 0.6605, 0.7994], ["Ga", 0.6647, 0.5594, 0.6671], ["N", 0.6567, 0.3311, 0.6405], ["Ta", 0.8245, 0.4119, 0.8423], ["O", 0.4885, 0.9767, 0.9633], ["O", 0.6324, 0.9401, 0.8423], ["Ga", 0.468, 0.2374, 0.8207], ["Ta", 0.1196, 0.566, 0.7172], ["Ga", 0.0037, 0.1737, 0.6585], ["O", 0.9562, 0.1429, 0.8571], ["Ta", 0.8131, 0.9605, 0.832], ["O", 0.1849, 0.1831, 0.9049], ["Ga", 0.2504, 0.2602, 0.7739], ["O", 0.5596, 0.8974, 0.6951], ["O", 0.8447, 0.0196, 0.9144], ["O", 0.2336, 0.5432, 0.7467], ["N", 0.9733, 0.3854, 0.6991], ["O", 0.3273, 0.9615, 0.9037], ["O", 0.0105, 0.8948, 0.6974], ["Ta", 0.5256, 0.9212, 0.7342], ["N", 0.1313, 0.3245, 0.7939], ["N", 0.1577, 0.8309, 0.6412], ["O", 0.4548, 0.2402, 0.6974], ["N", 0.4865, 0.9918, 0.6447], ["Ga", 0.2673, 0.269, 0.9408], ["O", 0.5431, 0.2609, 0.7645], ["O", 0.4823, 0.9338, 0.7833], ["O", 0.7029, 0.0734, 0.7427], ["O", 0.8328, 0.6927, 0.6413], ["O", 0.8168, 0.3449, 0.8802], ["Ga", 0.006, 0.1663, 0.8967], ["Ga", 0.0163, 0.6581, 0.7814], ["O", 0.995, 0.4747, 0.961], ["Ga", 0.3041, 0.8622, 0.8001], ["O", 0.1721, 0.8342, 0.9631], ["O", 0.9849, 0.1556, 0.7434], ["Ga", 0.937, 0.2146, 0.7775], ["Ga", 0.7271, 0.3434, 0.7777], ["O", 0.1308, 0.8596, 0.789], ["O", 0.0045, 0.0088, 0.6394], ["O", 0.166, 0.3438, 0.6387], ["Ta", 0.4404, 0.5608, 0.7261], ["Ta", 0.5051, 0.1801, 0.6629], ["O", 0.8753, 0.3306, 0.7595], ["Ga", 0.4191, 0.1659, 0.7346], ["Ta", 0.8516, 0.7219, 0.8861], ["O", 0.3356, 0.1809, 0.9642], ["Ga", 0.0107, 0.8477, 0.6585], ["Ga", 0.3355, 0.4986, 0.6567], ["O", 0.9835, 0.4943, 0.6387], ["Ga", 0.5984, 0.0493, 0.815], ["Ta", 0.6885, 0.9943, 0.936], ["O", 0.6865, 0.36, 0.9626], ["O", 0.8233, 0.5149, 0.9178], ["O", 0.8384, 0.676, 0.965], ["O", 0.0128, 0.8196, 0.9097], ["O", 0.6831, 0.192, 0.687], ["O", 0.3002, 0.5146, 0.6955], ["O", 0.5083, 0.7368, 0.7461], ["O", 0.5346, 0.4345, 0.8118], ["O", 0.2225, 0.1304, 0.7424], ["Ga", 0.3075, 0.8133, 0.6584], ["O", 0.5142, 0.8579, 0.9165], ["O", 0.9759, 0.0178, 0.8057], ["Ta", 0.8403, 0.3782, 0.6675], ["O", 0.3223, 0.4498, 0.9183], ["O", 0.6709, 0.8516, 0.6407], ["O", 0.5231, 0.5529, 0.8656], ["O", 0.6997, 0.6665, 0.9134], ["O", 0.3979, 0.2264, 0.8615], ["O", 0.3222, 0.6626, 0.9636], ["Ta", 0.8441, 0.3479, 0.9249], ["Ta", 0.6498, 0.4987, 0.9372], ["N", 0.839, 0.179, 0.6424], ["O", 0.3895, 0.9819, 0.7303], ["O", 0.1577, 0.2062, 0.686], ["O", 0.1189, 0.9346, 0.8533], ["O", 0.9928, 0.4159, 0.8326], ["O", 0.821, 0.162, 0.9643], ["O", 0.3974, 0.6106, 0.8088], ["O", 0.397, 0.4188, 0.7544], ["O", 0.5933, 0.5899, 0.703], ["O", 0.3495, 0.1653, 0.639], ["Ga", 0.2287, 0.5284, 0.7874], ["O", 0.5233, 0.5066, 0.9661], ["Ta", 0.0591, 0.0747, 0.714], ["Ta", 0.3697, 0.3762, 0.8825], ["Ga", 0.8512, 0.2045, 0.7187], ["O", 0.0146, 0.3358, 0.9149], ["O", 0.2305, 0.7259, 0.6939], ["O", 0.8802, 0.0727, 0.6931], ["O", 0.8461, 0.5224, 0.7982], ["Ga", 0.1212, 0.9868, 0.8152], ["O", 0.3246, 0.6604, 0.6394], ["Ga", 0.3012, 0.0174, 0.8672], ["O", 0.2057, 0.6575, 0.9155], ["O", 0.232, 0.3788, 0.8588], ["O", 0.0127, 0.9969, 0.9647]]}, "structure_after_r2scan": {"lattice_angstrom": [[9.228, 5.328, 0.0], [-9.228, 5.328, 0.0], [0.0, 0.0, 45.432]], "sites_fractional": [["Si", 0.9971, 0.5006, 0.6025], ["Si", 0.1633, 0.834, 0.6038], ["Si", 0.998, 0.0019, 0.6024], ["Si", 0.1647, 0.3351, 0.602], ["Si", 0.3311, 0.666, 0.6023], ["Si", 0.3336, 0.1666, 0.6026], ["Si", 0.5013, 0.5014, 0.6045], ["Si", 0.666, 0.837, 0.605], ["Si", 0.4948, 0.9975, 0.6042], ["Si", 0.6624, 0.3322, 0.6026], ["Si", 0.8301, 0.6706, 0.6037], ["Si", 0.8319, 0.169, 0.6038], ["C", 0.1648, 0.6671, 0.5895], ["C", 0.331, 0.999, 0.5892], ["C", 0.1664, 0.168, 0.5896], ["C", 0.3334, 0.5004, 0.5897], ["C", 0.498, 0.8334, 0.5899], ["C", 0.4982, 0.3347, 0.589], ["C", 0.665, 0.6692, 0.5901], ["C", 0.8321, 0.0021, 0.5895], ["C", 0.6634, 0.1648, 0.5898], ["C", 0.8304, 0.5023, 0.5899], ["C", 0.9977, 0.8345, 0.5897], ["C", 0.9984, 0.3347, 0.589], ["Si", 0.1664, 0.6668, 0.5479], ["Si", 0.3333, 0.9996, 0.5479], ["Si", 0.1667, 0.1668, 0.5478], ["Si", 0.3337, 0.5001, 0.5479], ["Si", 0.4999, 0.8337, 0.5482], ["Si", 0.4999, 0.3337, 0.5478], ["Si", 0.6664, 0.6672, 0.5483], ["Si", 0.8328, 0.0001, 0.5481], ["Si", 0.6657, 0.1656, 0.5481], ["Si", 0.8325, 0.5005, 0.548], ["Si", 0.9994, 0.8333, 0.5479], ["Si", 0.9994, 0.3332, 0.5477], ["C", 0.1667, 0.5, 0.534], ["C", 0.3333, 0.8333, 0.534], ["C", 0.1667, 1.0, 0.534], ["C", 0.3333, 0.3333, 0.534], ["C", 0.5, 0.6667, 0.534], ["C", 0.5, 0.1667, 0.534], ["C", 0.6667, 0.5, 0.534], ["C", 0.8333, 0.8333, 0.534], ["C", 0.6667, 1.0, 0.534], ["C", 0.8333, 0.3333, 0.534], ["C", 0.0, 0.6667, 0.534], ["C", 0.0, 0.1667, 0.534], ["Si", 0.1667, 0.5, 0.4924], ["Si", 0.3333, 0.8333, 0.4924], ["Si", 0.1667, 1.0, 0.4924], ["Si", 0.3333, 0.3333, 0.4924], ["Si", 0.5, 0.6667, 0.4924], ["Si", 0.5, 0.1667, 0.4924], ["Si", 0.6667, 0.5, 0.4924], ["Si", 0.8333, 0.8333, 0.4924], ["Si", 0.6667, 1.0, 0.4924], ["Si", 0.8333, 0.3333, 0.4924], ["Si", 0.0, 0.6667, 0.4924], ["Si", 0.0, 0.1667, 0.4924], ["C", 0.1667, 0.6667, 0.4785], ["C", 0.3333, 0.0, 0.4785], ["C", 0.1667, 0.1667, 0.4785], ["C", 0.3333, 0.5, 0.4785], ["C", 0.5, 0.8333, 0.4785], ["C", 0.5, 0.3333, 0.4785], ["C", 0.6667, 0.6667, 0.4785], ["C", 0.8333, 0.0, 0.4785], ["C", 0.6667, 0.1667, 0.4785], ["C", 0.8333, 0.5, 0.4785], ["C", 0.0, 0.8333, 0.4785], ["C", 0.0, 0.3333, 0.4785], ["Si", 0.1667, 0.6667, 0.4369], ["Si", 0.3333, 0.0, 0.4369], ["Si", 0.1667, 0.1667, 0.4369], ["Si", 0.3333, 0.5, 0.4369], ["Si", 0.5, 0.8333, 0.4369], ["Si", 0.5, 0.3333, 0.4369], ["Si", 0.6667, 0.6667, 0.4369], ["Si", 0.8333, 0.0, 0.4369], ["Si", 0.6667, 0.1667, 0.4369], ["Si", 0.8333, 0.5, 0.4369], ["Si", 0.0, 0.8333, 0.4369], ["Si", 0.0, 0.3333, 0.4369], ["C", 1.0, 0.5, 0.4232], ["C", 0.1667, 0.8333, 0.4232], ["C", 0.0, 0.0, 0.4232], ["C", 0.1667, 0.3333, 0.4232], ["C", 0.3333, 0.6667, 0.4232], ["C", 0.3333, 0.1667, 0.4232], ["C", 0.5, 0.5, 0.4232], ["C", 0.6667, 0.8333, 0.4232], ["C", 0.5, 1.0, 0.4232], ["C", 0.6667, 0.3333, 0.4232], ["C", 0.8333, 0.6667, 0.4232], ["C", 0.8333, 0.1667, 0.4232], ["Si", 1.0, 0.5, 0.3815], ["Si", 0.1667, 0.8333, 0.3815], ["Si", 0.0, 0.0, 0.3815], ["Si", 0.1667, 0.3333, 0.3815], ["Si", 0.3333, 0.6667, 0.3815], ["Si", 0.3333, 0.1667, 0.3815], ["Si", 0.5, 0.5, 0.3815], ["Si", 0.6667, 0.8333, 0.3815], ["Si", 0.5, 1.0, 0.3815], ["Si", 0.6667, 0.3333, 0.3815], ["Si", 0.8333, 0.6667, 0.3815], ["Si", 0.8333, 0.1667, 0.3815], ["C", 0.1667, 0.6667, 0.3676], ["C", 0.3333, 0.0, 0.3676], ["C", 0.1667, 0.1667, 0.3676], ["C", 0.3333, 0.5, 0.3676], ["C", 0.5, 0.8333, 0.3676], ["C", 0.5, 0.3333, 0.3676], ["C", 0.6667, 0.6667, 0.3676], ["C", 0.8333, 0.0, 0.3676], ["C", 0.6667, 0.1667, 0.3676], ["C", 0.8333, 0.5, 0.3676], ["C", 0.0, 0.8333, 0.3676], ["C", 0.0, 0.3333, 0.3676], ["H", 0.1667, 0.6667, 0.3441], ["H", 0.3333, 0.0, 0.3441], ["H", 0.1667, 0.1667, 0.3441], ["H", 0.3333, 0.5, 0.3441], ["H", 0.5, 0.8333, 0.3441], ["H", 0.5, 0.3333, 0.3441], ["H", 0.6667, 0.6667, 0.3441], ["H", 0.8333, 0.0, 0.3441], ["H", 0.6667, 0.1667, 0.3441], ["H", 0.8333, 0.5, 0.3441], ["H", 0.0, 0.8333, 0.3441], ["H", 0.0, 0.3333, 0.3441], ["Si", 0.9998, 0.4939, 0.9982], ["Si", 0.171, 0.8311, 0.0005], ["Si", 0.0047, 0.0018, 0.0008], ["Si", 0.1658, 0.3313, 0.0014], ["Si", 0.3335, 0.6634, 0.9996], ["Si", 0.3361, 0.1679, 0.9996], ["Si", 0.5056, 0.5008, 0.0001], ["Si", 0.6686, 0.8341, 0.0008], ["Si", 0.4975, 0.9935, 0.9993], ["Si", 0.6687, 0.3336, 0.9988], ["Si", 0.8343, 0.6663, 0.0011], ["Si", 0.8324, 0.1655, 0.9996], ["C", 0.1659, 0.6627, 0.0132], ["C", 0.3348, 0.9995, 0.0133], ["C", 0.169, 0.1666, 0.0144], ["C", 0.3357, 0.4984, 0.0131], ["C", 0.4997, 0.8301, 0.014], ["C", 0.503, 0.3329, 0.0135], ["C", 0.669, 0.6679, 0.0143], ["C", 0.837, 0.0011, 0.0136], ["C", 0.6646, 0.1643, 0.0126], ["C", 0.8356, 0.499, 0.013], ["C", 0.0031, 0.8332, 0.0135], ["C", 0.999, 0.3308, 0.0141], ["Si", 0.166, 0.6655, 0.0551], ["Si", 0.3339, 0.0001, 0.0552], ["Si", 0.167, 0.1667, 0.0557], ["Si", 0.3341, 0.4999, 0.0552], ["Si", 0.4995, 0.8325, 0.0554], ["Si", 0.5007, 0.3331, 0.0551], ["Si", 0.6668, 0.6668, 0.0556], ["Si", 0.8343, 0.0006, 0.0553], ["Si", 0.6658, 0.1662, 0.0548], ["Si", 0.8339, 0.4995, 0.055], ["Si", 0.0006, 0.8333, 0.0555], ["Si", 0.9993, 0.3328, 0.0554], ["C", 0.1667, 0.5, 0.0692], ["C", 0.3333, 0.8333, 0.0692], ["C", 0.1667, 1.0, 0.0692], ["C", 0.3333, 0.3333, 0.0692], ["C", 0.5, 0.6667, 0.0692], ["C", 0.5, 0.1667, 0.0692], ["C", 0.6667, 0.5, 0.0692], ["C", 0.8333, 0.8333, 0.0692], ["C", 0.6667, 1.0, 0.0692], ["C", 0.8333, 0.3333, 0.0692], ["C", 0.0, 0.6667, 0.0692], ["C", 0.0, 0.1667, 0.0692], ["Si", 0.1667, 0.5, 0.1108], ["Si", 0.3333, 0.8333, 0.1108], ["Si", 0.1667, 1.0, 0.1108], ["Si", 0.3333, 0.3333, 0.1108], ["Si", 0.5, 0.6667, 0.1108], ["Si", 0.5, 0.1667, 0.1108], ["Si", 0.6667, 0.5, 0.1108], ["Si", 0.8333, 0.8333, 0.1108], ["Si", 0.6667, 1.0, 0.1108], ["Si", 0.8333, 0.3333, 0.1108], ["Si", 0.0, 0.6667, 0.1108], ["Si", 0.0, 0.1667, 0.1108], ["C", 0.1667, 0.6667, 0.1247], ["C", 0.3333, 0.0, 0.1247], ["C", 0.1667, 0.1667, 0.1247], ["C", 0.3333, 0.5, 0.1247], ["C", 0.5, 0.8333, 0.1247], ["C", 0.5, 0.3333, 0.1247], ["C", 0.6667, 0.6667, 0.1247], ["C", 0.8333, 0.0, 0.1247], ["C", 0.6667, 0.1667, 0.1247], ["C", 0.8333, 0.5, 0.1247], ["C", 0.0, 0.8333, 0.1247], ["C", 0.0, 0.3333, 0.1247], ["Si", 0.1667, 0.6667, 0.1663], ["Si", 0.3333, 0.0, 0.1663], ["Si", 0.1667, 0.1667, 0.1663], ["Si", 0.3333, 0.5, 0.1663], ["Si", 0.5, 0.8333, 0.1663], ["Si", 0.5, 0.3333, 0.1663], ["Si", 0.6667, 0.6667, 0.1663], ["Si", 0.8333, 0.0, 0.1663], ["Si", 0.6667, 0.1667, 0.1663], ["Si", 0.8333, 0.5, 0.1663], ["Si", 0.0, 0.8333, 0.1663], ["Si", 0.0, 0.3333, 0.1663], ["C", 1.0, 0.5, 0.18], ["C", 0.1667, 0.8333, 0.18], ["C", 0.0, 0.0, 0.18], ["C", 0.1667, 0.3333, 0.18], ["C", 0.3333, 0.6667, 0.18], ["C", 0.3333, 0.1667, 0.18], ["C", 0.5, 0.5, 0.18], ["C", 0.6667, 0.8333, 0.18], ["C", 0.5, 1.0, 0.18], ["C", 0.6667, 0.3333, 0.18], ["C", 0.8333, 0.6667, 0.18], ["C", 0.8333, 0.1667, 0.18], ["Si", 1.0, 0.5, 0.2217], ["Si", 0.1667, 0.8333, 0.2217], ["Si", 0.0, 0.0, 0.2217], ["Si", 0.1667, 0.3333, 0.2217], ["Si", 0.3333, 0.6667, 0.2217], ["Si", 0.3333, 0.1667, 0.2217], ["Si", 0.5, 0.5, 0.2217], ["Si", 0.6667, 0.8333, 0.2217], ["Si", 0.5, 1.0, 0.2217], ["Si", 0.6667, 0.3333, 0.2217], ["Si", 0.8333, 0.6667, 0.2217], ["Si", 0.8333, 0.1667, 0.2217], ["C", 0.1667, 0.6667, 0.2356], ["C", 0.3333, 0.0, 0.2356], ["C", 0.1667, 0.1667, 0.2356], ["C", 0.3333, 0.5, 0.2356], ["C", 0.5, 0.8333, 0.2356], ["C", 0.5, 0.3333, 0.2356], ["C", 0.6667, 0.6667, 0.2356], ["C", 0.8333, 0.0, 0.2356], ["C", 0.6667, 0.1667, 0.2356], ["C", 0.8333, 0.5, 0.2356], ["C", 0.0, 0.8333, 0.2356], ["C", 0.0, 0.3333, 0.2356], ["H", 0.1667, 0.6667, 0.2591], ["H", 0.3333, 0.0, 0.2591], ["H", 0.1667, 0.1667, 0.2591], ["H", 0.3333, 0.5, 0.2591], ["H", 0.5, 0.8333, 0.2591], ["H", 0.5, 0.3333, 0.2591], ["H", 0.6667, 0.6667, 0.2591], ["H", 0.8333, 0.0, 0.2591], ["H", 0.6667, 0.1667, 0.2591], ["H", 0.8333, 0.5, 0.2591], ["H", 0.0, 0.8333, 0.2591], ["H", 0.0, 0.3333, 0.2591], ["O", 0.1575, 0.3224, 0.965], ["Ga", 0.005, 0.8283, 0.9486], ["O", 0.0172, 0.6144, 0.7422], ["O", 0.7911, 0.505, 0.6834], ["N", 0.4997, 0.504, 0.6423], ["O", 0.8205, 0.8558, 0.8665], ["O", 0.2643, 0.136, 0.8049], ["O", 0.6765, 0.8518, 0.9653], ["O", 0.7727, 0.0775, 0.8028], ["O", 0.8422, 0.5805, 0.8565], ["O", 0.361, 0.9675, 0.8331], ["O", 0.6995, 0.743, 0.8154], ["Ta", 0.5253, 0.5792, 0.8265], ["Ga", 0.1783, 0.4843, 0.9378], ["Ta", 0.327, 0.8204, 0.9315], ["N", 0.6328, 0.2321, 0.821], ["O", 0.6674, 0.1485, 0.921], ["O", 0.5178, 0.3695, 0.9105], ["Ga", 0.6741, 0.9976, 0.6638], ["Ga", 0.068, 0.2875, 0.834], ["O", 0.1566, 0.6347, 0.799], ["Ga", 0.6604, 0.5534, 0.6668], ["N", 0.653, 0.3236, 0.6405], ["Ta", 0.8081, 0.3905, 0.8441], ["O", 0.4847, 0.9667, 0.9633], ["O", 0.6101, 0.9209, 0.8422], ["Ga", 0.4443, 0.2161, 0.8239], ["Ta", 0.1113, 0.553, 0.7171], ["Ga", 0.9971, 0.1686, 0.6588], ["O", 0.938, 0.1283, 0.8559], ["Ta", 0.7897, 0.941, 0.8315], ["O", 0.1594, 0.1612, 0.9058], ["Ga", 0.2347, 0.2384, 0.775], ["O", 0.5346, 0.8834, 0.6942], ["O", 0.8321, 0.0095, 0.9142], ["O", 0.2255, 0.5286, 0.7465], ["N", 0.9655, 0.3722, 0.699], ["O", 0.3159, 0.9426, 0.9042], ["O", 0.9917, 0.8818, 0.6967], ["Ta", 0.5035, 0.8986, 0.7341], ["N", 0.113, 0.3036, 0.7932], ["N", 0.1577, 0.8305, 0.6413], ["O", 0.4351, 0.21, 0.6979], ["N", 0.4843, 0.9888, 0.6439], ["Ga", 0.1887, 0.1853, 0.9453], ["O", 0.5205, 0.2359, 0.7646], ["O", 0.4587, 0.9114, 0.7839], ["O", 0.6776, 0.0537, 0.7414], ["O", 0.8299, 0.6895, 0.6407], ["O", 0.8007, 0.3229, 0.8809], ["Ga", 0.9871, 0.1567, 0.8951], ["Ga", 0.9932, 0.6318, 0.7817], ["O", 0.9981, 0.4687, 0.9621], ["Ga", 0.2806, 0.8355, 0.801], ["O", 0.1715, 0.8291, 0.9634], ["O", 0.958, 0.1332, 0.7432], ["Ga", 0.9173, 0.1957, 0.7777], ["Ga", 0.7021, 0.3189, 0.7793], ["O", 0.1063, 0.8331, 0.7903], ["O", 0.0018, 0.0056, 0.6391], ["O", 0.1642, 0.3394, 0.6388], ["Ta", 0.4274, 0.5406, 0.7266], ["Ta", 0.4997, 0.1704, 0.6628], ["O", 0.8502, 0.3073, 0.7595], ["Ga", 0.3957, 0.1384, 0.7353], ["Ta", 0.8871, 0.741, 0.881], ["O", 0.3321, 0.1742, 0.9639], ["Ga", 0.0065, 0.8425, 0.658], ["Ga", 0.3331, 0.4955, 0.6566], ["O", 0.9808, 0.4901, 0.6385], ["Ga", 0.5746, 0.0297, 0.8153], ["Ta", 0.6741, 0.9807, 0.9357], ["O", 0.6841, 0.3514, 0.9624], ["O", 0.8305, 0.4973, 0.9201], ["O", 0.8396, 0.6764, 0.9646], ["O", 0.0267, 0.8244, 0.9104], ["O", 0.6795, 0.1857, 0.687], ["O", 0.2928, 0.506, 0.6953], ["O", 0.5022, 0.7205, 0.7453], ["O", 0.5089, 0.4109, 0.8136], ["O", 0.2004, 0.1087, 0.7429], ["Ga", 0.3057, 0.8083, 0.659], ["O", 0.5039, 0.8407, 0.9164], ["O", 0.9547, 0.9951, 0.8056], ["Ta", 0.8386, 0.3732, 0.6671], ["O", 0.3062, 0.4387, 0.9179], ["O", 0.6687, 0.8503, 0.6405], ["O", 0.4985, 0.5379, 0.867], ["O", 0.7296, 0.6637, 0.9092], ["O", 0.3672, 0.1954, 0.8635], ["O", 0.3183, 0.6552, 0.9637], ["Ta", 0.8329, 0.3271, 0.9289], ["Ta", 0.6592, 0.502, 0.9348], ["N", 0.836, 0.1771, 0.642], ["O", 0.3614, 0.9526, 0.7313], ["O", 0.1408, 0.194, 0.6874], ["O", 0.0866, 0.8929, 0.8546], ["O", 0.971, 0.3912, 0.8317], ["O", 0.8179, 0.1627, 0.9635], ["O", 0.3783, 0.5904, 0.8088], ["O", 0.3785, 0.3952, 0.7545], ["O", 0.578, 0.5653, 0.703], ["O", 0.3499, 0.164, 0.6386], ["Ga", 0.2121, 0.5072, 0.787], ["O", 0.5341, 0.5099, 0.9646], ["Ta", 0.0383, 0.0581, 0.7146], ["Ta", 0.3532, 0.3614, 0.8862], ["Ga", 0.8298, 0.193, 0.7189], ["O", 0.0024, 0.3218, 0.9154], ["O", 0.2141, 0.7105, 0.693], ["O", 0.859, 0.059, 0.692], ["O", 0.8219, 0.4996, 0.7979], ["Ga", 0.0966, 0.9606, 0.8159], ["O", 0.3235, 0.6575, 0.6392], ["Ga", 0.2783, 0.9921, 0.8685], ["O", 0.1946, 0.6433, 0.9162], ["O", 0.2174, 0.3543, 0.8592], ["O", 0.0271, 0.0042, 0.9637]]}, "definitions": "The barrier for holes is the channel's valence edge less the insulator's, and that for electrons is the insulator's conduction edge less the channel's. By our own rule, the glass's valence edge passes over one filled level for every 20 anions, which in oxides usually puts it 0.2 to 0.7 eV under the highest, and with nitrogen can put it further. Its conduction edge passes over up to as many empty levels that are spread over fewer than ten atoms.", "run_times": ["r²SCAN and HSE06 on the channel's crystal (8 atoms): 8 s on 16 vCPUs (Intel Xeon).", "melt, quench and vibrations of the glass with PET-MAD, 6 runs (112 atoms): 1,549 to 3,136 s each on 4 vCPUs (AMD EPYC).", "r²SCAN relaxation of the glass in the DFT code, 6 runs (112 atoms): 292 to 611 s each on 16 vCPUs (Intel Xeon).", "levels of the glass in the DFT code, once with HSE06 and twice with dielectric-dependent PBE0, 6 runs (112 atoms): 520 to 586 s each on 16 vCPUs (Intel Xeon).", "melt and quench of the insulator on the channel with PET-MAD, 10 runs (286 atoms): 770 to 1,953 s each on 16 vCPUs (AMD EPYC, Intel Xeon).", "r²SCAN relaxation of the stack in the DFT code, 10 runs (382 atoms): 213 to 625 s each on 16 vCPUs (Intel Xeon)."]}